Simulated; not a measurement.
{"formula": "Pd3Cu2Al", "space_group": "Cmmm", "property": "optical response and colour of a metal", "method": {"name": "r²SCAN", "program": "dft", "known_error": "In our tests on 21 metals, its reflectance near 633 nm missed the measured one by 4 percentage points in the median, but by 19 to 28 in copper, TiN and AuAl₂, and in an earlier test by 38 in VN."}, "notes": ["The spectrum is that of independent particles, without local fields or spin–orbit coupling. The free electrons' damping isn't calculated, but taken as 0.1 eV. The transitions between bands are smeared by 0.1 eV, and their lifetimes, which would smooth peaks and dips, are left out.", "A reflectance is a flat surface's at normal incidence, and the colour is that of its mirror reflection in daylight. They and ε are means over polarisations. The film is free-standing and has that mean ε, and the sunlight is AM1.5G. The sphere is far smaller than the wavelength, and a value for a range is a mean over photon energy.", "r²SCAN puts the filled d bands of Cu too high, so any transitions from them begin too low, in a true metal by some tenths of an eV.", "The lowest plasmon is taken as the first energy at which ε₁ rises through zero with an ε₂ under 2, or under 5 if that zero is sharp."], "values": {"unscreened_plasma_energy_of_free_electrons_eV": 5.19, "least_unscreened_plasma_energy_over_polarisations_eV": 4.84, "polarisation_of_plasmon_and_onset": "along a", "lowest_plasmon_eV": null, "interband_onset_eV": null, "reflectance_percent": {"450 nm": 51, "550 nm": 59, "633 nm": 64, "650 nm": 65}, "permittivity_at_633_nm": {"ε1": -9.3, "ε2": 16}, "interband_ε2": {"0.5 eV": 61, "0.75 eV": 39, "1 eV": 32, "1.25 eV": 25, "1.5 eV": 24, "2 eV": 15, "3 eV": 9.5, "5 eV": 4.7}, "plasmonic_quality_−ε1/ε2_at_633_nm": 0.59, "colour_CIELAB": {"L*": 81, "a*": 1, "b*": 7, "C*": 7}, "sunlight_absorbed_by_an_opaque_piece_percent": 35, "daylight_through_a_10_nm_film_percent": 31, "width_of_hyperbolic_range_eV": 0.0, "absorption_of_a_small_sphere_in_water_um2_per_um3": {"400 to 700 nm": 22, "700 to 1350 nm": 4.9}, "mean_interband_ε2_from_800_to_2500_nm": 33}, "structure": {"cell": {"a": 4.273, "b": 12.813, "c": 5.882}, "sites": [["Pd", "4k", 0, 0, 0.2498], ["Pd", "8n", 0, 0.3308, 0.2542], ["Cu", "2b", 0.5, 0, 0], ["Cu", "2c", 0.5, 0, 0.5], ["Cu", "4i", 0, 0.166, 0], ["Al", "4j", 0, 0.1621, 0.5]], "relaxed_in": "r²SCAN", "starting_structure": "a calculated one from the Alexandria database"}, "ground_state": {"method": "r²SCAN", "program": "dft", "energy_above_hull_meV_per_atom": 8, "magnetic_order": "none"}, "notes_on_the_results": {"notes": ["The free electrons' plasma energy is 5.19 eV (5.6 along a, 5.1 along b and 4.8 along c). The plasmon is given for light polarised along a, where the crystal conducts best. That polarisation's ε₁ first rises through zero at 4.84 eV, but with an ε₂ of 4.6 that is too damped to count as a plasmon. With such a loss a zero counts only if its width is under a fifth of its energy, and this one's width is 2.74 eV. That polarisation has no plasmon up to 24 eV.", "For light polarised along a, the ε₂ of the transitions between bands is already over 1 at 0.3 eV, the lowest energy that is looked at, so no onset is given.", "The absorption of a small sphere of it in water has no strong, clear peak between 0.5 and 5 eV, but rises to 64 μm² per μm³ by 5 eV. The sphere's plasmon needs ε₁ near −3.5 and a small ε₂.", "From 6.04 eV to 6.60 eV, ε₁ is negative for one polarisation and positive for another, and that is the widest of several such stretches. But to count as hyperbolic it has to be larger in size than ε₂ in both, and no such range is 0.05 eV wide. Within that stretch it comes nearest at 6.53 eV, where ε is 0.09 + 4.0i along a, 0.02 + 3.9i along b and −0.09 + 3.7i along c."]}, "run_times": {"this_property": ["r²SCAN single point with independent-particle optics (12 atoms, 420 k-points, 210-point k-mesh for the optics, 178 bands, k·p interpolation between the k-points): 3.1 min on 4 vCPUs (AMD EPYC)."]}}